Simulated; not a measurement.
{"formula": "C15H12Cl2N2O2", "space_group": "P-1", "property": "orbital make-up of the electronic states", "method": {"name": "r²SCAN+rVV10, with Löwdin's projections of the states", "program": "our DFT code", "known_error": "In our tests on 61 crystals, our DFT code and VASP agreed within 0.05 eV on a centre and 1 point on a share nine times in ten, but another choice of orbitals often changes a share by 10 to 60% of itself, and typically moves a centre by 0.1 eV, or by 0.3 for an early metal's d and 0.7 for a metal's p."}, "notes": ["Our DFT code projects the states on free atoms' orbitals, made orthogonal by Löwdin's method, and our own script averages over energy, so counts and shares are approximate.", "A shell's centre is the mean energy of the middle 80% of its filled states, over all its element's atoms, and its marks are the means around their 10% and 90% points. Its count includes its share of the bonds, so a formally empty shell has one too.", "Energies are from the valence-band top, and states are counted down to −12 eV. A shell may have gaps between its marks, so its centre is a mean and needn't be a level. Weight in a distant band can pull a mark far out, and the centre too.", "The shares of the highest filled and the lowest empty state are means over any states that are degenerate with them. Those within 0.3 eV can differ, since a flatter band nearby can outweigh that state.", "The rest of the states lies in shells that aren't named, such as most elements' outer s, or in no orbital, as between the atoms.", "The remaining notes are on the crystal's structure and ground state.", "In a crystal of molecules, the gap in r²SCAN+rVV10 was typically 35 to 45% narrower than by G₀W₀ in our tests."], "caution": "Some of these results are doubtful; see the notes after them.", "structure": {"cell": {"a": 7.079, "b": 7.78, "c": 13.465, "alpha": 79.33, "beta": 78.22, "gamma": 70.57}, "sites": [["C", "2i", 0.1063, 0.0946, 0.1963], ["C", "2i", 0.1142, 1.0006, 0.117], ["C", "2i", 0.1322, 0.1238, 0.3704], ["C", "2i", 0.1551, 1.0033, 0.2915], ["C", "2i", 0.1695, 0.8098, 0.1326], ["C", "2i", 0.2158, 0.8091, 0.3053], ["C", "2i", 0.2194, 0.7143, 0.2263], ["C", "2i", 0.2366, 0.306, 0.6954], ["C", "2i", 0.2421, 0.3862, 0.7776], ["C", "2i", 0.2924, 0.0333, 0.6091], ["C", "2i", 0.3001, 0.1147, 0.6961], ["C", "2i", 0.3072, 0.5264, 0.4173], ["C", "2i", 0.3089, 0.2734, 0.8646], ["C", "2i", 0.3664, 0.007, 0.7854], ["C", "2i", 0.3709, 0.0836, 0.8697], ["H", "2i", 0.0637, 0.243, 0.1859], ["H", "2i", 0.0758, 0.0761, 0.044], ["H", "2i", 0.1745, 0.7335, 0.0718], ["H", "2i", 0.1785, 0.4858, 0.4089], ["H", "2i", 0.1771, 0.3931, 0.6293], ["H", "2i", 0.192, 0.5341, 0.7742], ["H", "2i", 0.2577, 0.5661, 0.2383], ["H", "2i", 0.281, 0.899, 0.4625], ["H", "2i", 0.3345, 0.4901, 0.4961], ["H", "2i", 0.3477, 0.8834, 0.6138], ["H", "2i", 0.4219, -0.0047, 0.9373], ["H", "2i", 0.4426, 0.4583, 0.3664], ["O", "2i", 0.0396, 0.2886, 0.3594], ["O", "2i", 0.2661, 0.7214, 0.3974], ["N", "2i", 0.2206, 0.1335, 0.5297], ["N", "2i", 0.224, 0.0389, 0.4544], ["Cl", "2i", 0.3144, 0.3706, 0.9695], ["Cl", "2i", 0.4429, 0.7687, 0.7963]], "relaxed_in": "r²SCAN+rVV10", "starting_structure": "a measured one from the Crystallography Open Database"}, "values": {"filled_shells": {"C 2p": {"electrons_per_atom": 2.7, "centre_eV": -5.13, "lower_mark_eV": -9.6, "upper_mark_eV": -1.1}, "H 1s": {"electrons_per_atom": 0.7, "centre_eV": -5.97, "lower_mark_eV": -10.0, "upper_mark_eV": -3.0}, "O 2p": {"electrons_per_atom": 4.4, "centre_eV": -3.8, "lower_mark_eV": -7.6, "upper_mark_eV": -0.7}, "N 2p": {"electrons_per_atom": 3.5, "centre_eV": -5.38, "lower_mark_eV": -10.6, "upper_mark_eV": -0.8}, "Cl 3p": {"electrons_per_atom": 5.1, "centre_eV": -3.49, "lower_mark_eV": -6.8, "upper_mark_eV": -1.7}}, "shares_within_0.3_eV_of_the_valence_band_top_percent": {"C 2p": 55, "N 2p": 26, "O 2p": 11, "Cl 3p": 7, "H 1s": 1, "the rest": 1}, "shares_within_0.3_eV_of_the_conduction_band_bottom_percent": {"C 2p": 70, "N 2p": 17, "O 2p": 6, "Cl 3p": 2, "the rest": 5}, "shares_of_the_highest_filled_state_percent": {"C 2p": 51, "N 2p": 37, "O 2p": 8, "Cl 3p": 3, "the rest": 1}, "shares_of_the_lowest_empty_state_percent": {"C 2p": 70, "N 2p": 17, "O 2p": 4, "Cl 3p": 3, "H 1s": 1, "the rest": 5}}, "ground_state": {"method": "r²SCAN+rVV10", "program": "our DFT code", "energy_above_hull_meV_per_atom": 336, "magnetic_order": "none"}, "notes_on_the_results": {"notes": ["What a shell has below the lowest energy that is counted, as in the 2s bands of N, O and F, is left out, so its count can be short. That limit may run through a band here, so the marks and centres of H 1s and N 2p may depend on it.", "The remaining notes are on the crystal's structure and ground state.", "Its volume ends 7% smaller than in the measured structure from which it began. The calculation leaves out thermal and zero-point expansion."]}, "run_times": {"this_property": ["Our DFT code, r²SCAN+rVV10 single point with density of states (66 atoms, 48 k-points, 360-point k-mesh for the density of states): 5.6 min on 16 vCPUs (Intel Xeon)."]}}